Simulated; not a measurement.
{"material": "amorphous Si₆₁Zr₂₁Ge₁₈ oxide", "family": "silicate glasses and oxynitrides", "design": {"base": "Si", "second": "Zr", "second_percent": 21, "third": "Ge", "third_percent": 18, "fourth": null, "fourth_percent": 0, "nitrogen": 0}, "nominal_atomic_percent": {"Ge": 6.0, "O": 66.67, "Si": 20.33, "Zr": 7.0}, "method": "One cell of this glass, which learned potentials quenched from the melt and DFT then relaxed. One cell's values scatter about the glass's. Springs kept the hot anions from pairing. So fast a quench leaves more disorder than a real glass has, and the composition may really crystallise or unmix. VASP then calculated the cells in r²SCAN+rVV10 at one k-point, without spin. A cell counts as relaxed if no force is over 0.15 eV/Å. A learned potential proposes how the ions follow a strain or a field, and directions in which it slides are pinned. That can leave one cell's modulus a fifth too high. The moduli are Voigt's averages, an upper bound. Neighbours are counted within 1.32 times the cation's usual distance to its three nearest anions, and their means are over the cations. The mean bond length averages each kind of bond's median. The formation energy is from the elements' crystals and molecules, whose runs had their own cutoff and k-meshes, with no correction. The electrons' responses are plain r²SCAN's. The spectrum is of independent electrons on a finer mesh, with the empty bands raised by HSE06's shift. Tauc's line is fitted where α is 30,000 to 200,000 per cm, and no gap is given where it ends well below the cells' lowest transitions. The index is at 633 nm, from ε∞ in a finite field, with that spectrum's dispersion.", "check_against_measurements": {"summary": "Against measurements on dense films and bulk glasses of oxides and oxynitrides, this method's mean error, and its root-mean-square error in a change, were: density 1% low and 5% (45 cases); Young's modulus 18% low and 21% (29 cases); index 1% high and 3% (34 cases); dielectric constant κ 3% low and 37% (76 cases); Tauc gap 13% low and 23% (31 cases, and 1 with no value). Over amorphous materials of all sorts, they were 1% high and 2% for 50 bond lengths, and 1% high and 13% for 53 coordination numbers. No formation energy or thermal conductivity was compared.", "properties": {"density": {"bar": "met", "least_change_taken_as_resolved": "12%"}, "Young's modulus": {"bar": "missed, with an error in a change of 21% (23% among films), against a bar of 11% and 64% for predicting no change", "least_change_taken_as_resolved": "26%"}, "refractive index": {"bar": "missed, with an error in a change of 4.1% among films, against a bar of 3.5% and 19% for predicting no change", "least_change_taken_as_resolved": "7%"}, "dielectric constant κ": {"bar": "missed, with an error in a change of 37% (45% among films), against a bar of 15% and 90% for predicting no change", "least_change_taken_as_resolved": "57%"}, "Tauc gap": {"bar": "missed, with an error in a change of 23%, against a bar of 9% and 39% for predicting no change", "least_change_taken_as_resolved": "26%"}, "mean bond length": {"bar": "missed, with an error in a change of 2.7% among films, against a bar of 2% and 22% for predicting no change", "least_change_taken_as_resolved": "4%"}, "mean coordination number": {"bar": "missed, with an error in a change of 13% (15% among films), against a bar of 10% and 69% for predicting no change", "least_change_taken_as_resolved": "17%"}}}, "atoms_in_the_cell": {"Ge": 6, "O": 66, "Si": 20, "Zr": 7}, "density_g_per_cm3": 3.321, "youngs_modulus_gpa": 83.059, "mean_coordination": 4.333, "mean_bond_length_angstrom": 1.75, "formation_energy_ev_per_atom": -2.846, "static_dielectric_constant": 7.082, "refractive_index": 1.672, "tauc_gap_ev": 5.985, "bulk_modulus_gpa": 56.134, "shear_modulus_gpa": 33.134, "electronic_dielectric_constant": 2.745, "hse06_gap_between_levels_at_gamma_ev": 5.752, "failures": [], "structure_from_the_learned_potential": {"cubic_cell_side_angstrom": 11.068, "positions_angstrom": {"Ge": [[2.042, 7.797, 4.705], [9.751, 6.67, 5.581], [3.556, 4.546, 3.457], [4.002, 3.815, 9.349], [4.171, 0.083, 0.155], [9.857, 5.334, 0.058]], "O": [[8.407, 4.37, 0.018], [1.213, 9.167, 5.425], [3.498, 4.899, 1.756], [5.582, 0.117, 4.652], [2.648, 9.396, 7.724], [7.794, 0.559, 10.795], [11.038, 4.234, 10.479], [3.936, 6.757, 10.92], [6.554, 5.482, 1.857], [8.104, 3.527, 4.088], [6.13, 7.515, 4.634], [5.371, 10.796, 1.346], [7.94, 8.94, 2.435], [4.994, 7.759, 2.225], [2.177, 6.629, 6.005], [7.672, 0.557, 3.208], [5.6, 3.459, 9.944], [1.346, 4.618, 7.503], [0.79, 2.064, 0.562], [0.948, 0.188, 7.103], [6.345, 6.022, 7.183], [3.144, 10.968, 5.679], [9.614, 1.95, 10.32], [0.028, 8.487, 1.43], [10.669, 2.758, 4.46], [8.555, 7.347, 6.603], [4.927, 7.713, 8.403], [4.868, 3.423, 3.621], [7.183, 1.817, 8.371], [0.691, 2.432, 8.771], [6.723, 8.836, 11.051], [7.615, 1.049, 5.874], [3.582, 8.466, 4.279], [5.275, 9.446, 6.477], [6.474, 10.368, 8.762], [8.987, 3.067, 6.594], [10.548, 9.319, 7.765], [1.745, 6.967, 8.702], [9.718, 10.775, 0.976], [6.339, 6.099, 9.94], [7.952, 9.701, 4.971], [2.77, 4.359, 10.485], [4.954, 1.009, 9.894], [8.898, 9.719, 9.808], [5.042, 0.861, 7.187], [1.129, 10.82, 1.839], [3.158, 1.224, 1.007], [1.676, 1.857, 3.199], [6.801, 2.431, 1.337], [1.992, 4.189, 4.14], [9.956, 5.059, 5.122], [9.784, 6.675, 10.023], [9.568, 7.628, 4.158], [3.407, 9.755, 10.548], [4.096, 6.019, 4.163], [10.928, 11.063, 9.678], [7.53, 8.146, 8.549], [1.148, 7.054, 3.369], [4.216, 5.247, 8.395], [10.29, 5.96, 1.662], [9.464, 0.687, 7.682], [10.869, 6.72, 7.015], [3.182, 2.757, 8.22], [1.617, 2.488, 6.06], [10.15, 9.997, 3.389], [1.564, 6.438, 0.786]], "Si": [[1.232, 2.784, 4.485], [10.826, 10.005, 1.916], [2.913, 5.617, 0.444], [1.983, 10.168, 6.476], [1.366, 6.209, 7.337], [9.377, 3.552, 5.054], [5.838, 0.755, 8.563], [4.774, 7.45, 3.771], [10.781, 10.879, 8.062], [1.684, 1.267, 1.668], [5.531, 6.166, 8.556], [7.199, 0.096, 4.659], [4.718, 10.854, 5.989], [8.866, 9.044, 3.747], [1.697, 3.039, 7.607], [9.453, 0.187, 10.476], [8.338, 1.683, 7.138], [0.487, 6.992, 1.869], [7.313, 9.324, 9.632], [0.073, 2.639, 10.28]], "Zr": [[9.537, 7.816, 8.454], [6.495, 7.901, 6.539], [7.278, 10.643, 1.511], [6.631, 3.759, 2.774], [3.205, 8.269, 9.22], [5.92, 6.948, 0.665], [7.381, 2.76, 10.586]]}}, "structure_relaxed_by_dft": {"cubic_cell_side_angstrom": 11.042, "positions_angstrom": {"Ge": [[2.051, 7.782, 4.704], [9.744, 6.656, 5.549], [3.535, 4.546, 3.453], [3.983, 3.8, 9.331], [4.164, 0.081, 0.158], [9.818, 5.323, 0.081]], "O": [[8.369, 4.356, 0.069], [1.194, 9.145, 5.415], [3.496, 4.878, 1.745], [5.57, 0.129, 4.624], [2.649, 9.367, 7.697], [7.765, 0.556, 10.748], [11.0, 4.244, 10.444], [3.932, 6.73, 10.876], [6.52, 5.458, 1.875], [8.079, 3.495, 4.091], [6.114, 7.508, 4.605], [5.345, 10.758, 1.364], [7.913, 8.922, 2.414], [4.97, 7.755, 2.189], [2.206, 6.632, 6.02], [7.681, 0.561, 3.206], [5.568, 3.444, 9.949], [1.36, 4.6, 7.49], [0.778, 2.079, 0.573], [0.951, 0.203, 7.096], [6.349, 5.996, 7.136], [3.121, 10.955, 5.649], [9.588, 1.947, 10.297], [0.024, 8.469, 1.434], [10.641, 2.726, 4.447], [8.552, 7.349, 6.572], [4.933, 7.687, 8.361], [4.843, 3.418, 3.64], [7.162, 1.834, 8.351], [0.679, 2.427, 8.749], [6.694, 8.826, 11.01], [7.609, 1.028, 5.878], [3.573, 8.484, 4.252], [5.241, 9.424, 6.448], [6.486, 10.35, 8.698], [8.98, 3.066, 6.588], [10.543, 9.295, 7.743], [1.731, 6.942, 8.712], [9.683, 10.755, 0.987], [6.334, 6.068, 9.905], [7.922, 9.664, 4.964], [2.739, 4.347, 10.452], [4.954, 0.988, 9.865], [8.886, 9.694, 9.787], [5.03, 0.871, 7.151], [1.131, 10.8, 1.83], [3.151, 1.24, 0.98], [1.695, 1.859, 3.191], [6.769, 2.379, 1.343], [1.961, 4.198, 4.125], [9.946, 5.042, 5.094], [9.739, 6.674, 10.029], [9.529, 7.592, 4.114], [3.4, 9.726, 10.524], [4.05, 6.038, 4.14], [10.921, 11.033, 9.673], [7.522, 8.116, 8.522], [1.135, 7.031, 3.387], [4.211, 5.221, 8.356], [10.26, 5.938, 1.689], [9.438, 0.688, 7.7], [10.849, 6.685, 6.995], [3.178, 2.72, 8.21], [1.621, 2.478, 6.043], [10.126, 9.978, 3.398], [1.559, 6.432, 0.798]], "Si": [[1.232, 2.775, 4.474], [10.799, 9.987, 1.922], [2.898, 5.602, 0.439], [1.971, 10.148, 6.459], [1.375, 6.191, 7.333], [9.364, 3.537, 5.043], [5.829, 0.759, 8.524], [4.756, 7.455, 3.741], [10.764, 10.854, 8.057], [1.686, 1.274, 1.662], [5.533, 6.136, 8.513], [7.187, 0.095, 4.65], [4.697, 10.837, 5.956], [8.838, 9.018, 3.731], [1.698, 3.019, 7.59], [9.435, 0.186, 10.45], [8.325, 1.686, 7.133], [0.481, 6.975, 1.885], [7.3, 9.303, 9.595], [0.071, 2.647, 10.258]], "Zr": [[9.531, 7.787, 8.43], [6.487, 7.892, 6.51], [7.262, 10.638, 1.503], [6.606, 3.723, 2.776], [3.21, 8.237, 9.198], [5.92, 6.92, 0.659], [7.356, 2.746, 10.571]]}}, "run_times": ["melt and quench on the learned potential PET-MAD-S 1.6 (with VASP's single points, to correct its pressure), 6 runs (99 to 102 atoms): 10,795 to 19,206 s each on 4 vCPUs (AMD EPYC).", "r²SCAN+rVV10 relaxation in VASP, 6 runs (99 to 102 atoms): 457 to 3,370 s each on 16 vCPUs (AMD EPYC, Intel Xeon).", "r²SCAN response to a field in VASP, 4 runs (99 to 102 atoms): 1,521 to 4,456 s each on 16 vCPUs (AMD EPYC).", "r²SCAN+rVV10 force constants in VASP, 4 runs (99 to 102 atoms): 832 to 1,675 s each on 16 vCPUs (AMD EPYC, Intel Xeon).", "r²SCAN+rVV10 elastic constants in VASP, 5 runs (99 to 102 atoms): 1,530 to 2,315 s each on 16 vCPUs (AMD EPYC, Intel Xeon).", "HSE06 levels in VASP, 4 runs (99 to 102 atoms): 198 to 236 s each on 16 vCPUs (AMD EPYC, Intel Xeon).", "r²SCAN optical spectrum in VASP, 4 runs (99 to 102 atoms): 654 to 1,214 s each on 16 vCPUs (AMD EPYC, Intel Xeon).", "r²SCAN response to a field in VASP (again, by damped steps, as the Born charges had missed their sum rule) (102 atoms): 1,939 s on 16 vCPUs (Intel Xeon).", "r²SCAN+rVV10 elastic constants in VASP, with no result: 1,958 s on 16 vCPUs (Intel Xeon)."]}